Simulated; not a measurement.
{"formula": "Mg2Pd3Ga", "space_group": "Cmmm", "property": "optical response and colour of a metal", "method": {"name": "r²SCAN", "program": "dft", "known_error": "In our tests on 21 metals, its reflectance near 633 nm missed the measured one by 4 percentage points in the median, but by 19 to 28 in copper, TiN and AuAl₂, and in an earlier test by 38 in VN."}, "notes": ["The spectrum is that of independent particles, without local fields or spin–orbit coupling. The free electrons' damping isn't calculated, but taken as 0.1 eV. The transitions between bands are smeared by 0.1 eV, and their lifetimes, which would smooth peaks and dips, are left out.", "A reflectance is a flat surface's at normal incidence, and the colour is that of its mirror reflection in daylight. They and ε are means over polarisations. The film is free-standing and has that mean ε, and the sunlight is AM1.5G. The sphere is far smaller than the wavelength, and a value for a range is a mean over photon energy.", "The lowest plasmon is taken as the first energy at which ε₁ rises through zero with an ε₂ under 2, or under 5 if that zero is sharp. The strongest peak of energy loss can lie far higher. Over 8 eV ε₁ often grazes zero, so the plasmon can be many eV wide, and another zero could have counted. Its energy hasn't been tested against measurement."], "structure": {"cell": {"a": 4.42, "b": 13.273, "c": 6.239}, "sites": [["Mg", "2a", 0, 0, 0], ["Mg", "2d", 0, 0, 0.5], ["Mg", "4i", 0, 0.3339, 0], ["Pd", "4l", 0, 0.5, 0.2564], ["Pd", "8n", 0, 0.1721, 0.2661], ["Ga", "4j", 0, 0.3392, 0.5]], "relaxed_in": "r²SCAN", "starting_structure": "a calculated one from the Alexandria database"}, "values": {"unscreened_plasma_energy_of_free_electrons_eV": 6.93, "least_unscreened_plasma_energy_over_polarisations_eV": 6.7, "polarisation_of_plasmon_and_onset": "none, as they are those of the mean ε", "lowest_plasmon_eV": 12.6, "interband_onset_eV": null, "reflectance_percent": {"450 nm": 40, "550 nm": 57, "633 nm": 71, "650 nm": 74}, "permittivity_at_633_nm": {"ε1": -8.2, "ε2": 5.7}, "interband_ε2": {"0.5 eV": 43, "0.75 eV": 16, "1 eV": 9.6, "1.25 eV": 5.6, "1.5 eV": 4.0, "2 eV": 5.2, "3 eV": 5.8, "5 eV": 5.7}, "plasmonic_quality_−ε1/ε2_at_633_nm": 1.4, "colour_CIELAB": {"L*": 81, "a*": 4, "b*": 18, "C*": 19}, "sunlight_absorbed_by_an_opaque_piece_percent": 26, "daylight_through_a_10_nm_film_percent": 52, "width_of_hyperbolic_range_eV": 0.0, "absorption_of_a_small_sphere_in_water_um2_per_um3": {"400 to 700 nm": 36, "700 to 1350 nm": 2.5}, "mean_interband_ε2_from_800_to_2500_nm": 13}, "ground_state": {"method": "r²SCAN", "program": "dft", "energy_above_hull_meV_per_atom": 6, "magnetic_order": "none"}, "notes_on_the_results": {"notes": ["The free electrons' plasma energy is 6.93 eV (7.1 along a, 7.0 along b and 6.7 along c). The mean ε₁ first rises through zero at 3.05 eV, but with an ε₂ of 6.0 that is too damped to count as a plasmon. The lowest zero that is sharp, or has little loss, is the plasmon at 12.60 eV.", "Up to 8 eV, the mean ε₂ of the transitions between bands has a local peak of 7.9 at 3.5 eV. It is already over 1 at 0.3 eV, the lowest energy that is looked at, so no onset is given. A clear window, in which it stays under 1 just above the plasmon, is looked for only where the plasmon lies under 5 eV.", "At 633 nm, depending on the polarisation, it reflects 73% along a, 72% along b and 68% along c, a contrast of 5 points.", "Between 0.5 and 5 eV, a small sphere of it in water absorbs with its most prominent peak at 2.60 eV, where its cross-section for each volume is 45 μm² per μm³ and ε is −2.0 + 5.7i for the polarisation that absorbs most. By 5 eV that cross-section has risen further, to 79. The sphere's plasmon needs ε₁ near −3.5 and a small ε₂.", "From 3.54 eV to 3.71 eV, ε₁ is negative for one polarisation and positive for another, and that is the widest of several such stretches. But to count as hyperbolic it has to be larger in size than ε₂ in both, and no such range is 0.05 eV wide. Within that stretch it comes nearest at 3.60 eV, where ε is 0.52 + 7.5i along a, −0.04 + 7.8i along b and −0.36 + 7.8i along c.", "The remaining notes are on the crystal's structure and ground state.", "The crystal lies 6 meV per atom above another structure of this formula, one built by analogy with a form of Mg₂Pd₃Cu, in space group P-3m1."]}, "run_times": {"this_property": ["r²SCAN single point with independent-particle optics (12 atoms, 320 k-points, 80-point k-mesh for the optics, 176 bands, k·p interpolation between the k-points): 2.8 min on 4 vCPUs (AMD EPYC)."]}}